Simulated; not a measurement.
{"formula": "BaYCuTe3", "space_group": "Cmcm", "property": "lattice thermal conductivity", "of": {"temperature_K": 600}, "method": {"name": "the phonons' Boltzmann equation with three-phonon, four-phonon and isotope scattering, and wave-like tunnelling between branches, on forces from r²SCAN+rVV10", "program": "The DFT code, phono3py 4.13 and FourPhonon 1.3, with our own scripts for the force constants", "known_error": "In our tests near 300 K, some in PBEsol, crystals that were too anharmonic for this method or had imaginary modes came out at 0.3 to 4 times the measured value."}, "notes": ["An element's sites are numbered in the order in which the structure lists them.", "Wavevectors q are in the reciprocal axes of the conventional cell. After ≡ comes the shortest equivalent one.", "The values leave out spin–orbit coupling.", "The remaining notes are on the crystal's structure and ground state.", "r²SCAN+rVV10 puts Cu's and Ag's filled d levels too high, so such a compound's gap is typically 0.6 to 1.1 eV too narrow, and can close.", "With spin–orbit coupling a gap in r²SCAN+rVV10 is usually too narrow, so it needn't be nearer the real one than the gap without."], "caution": "Some of these results are doubtful; see the notes after them.", "structure": {"cell": {"a": 4.41, "b": 14.789, "c": 11.354}, "sites": [["Ba", "4c", 0, 0.2507, 0.25], ["Y", "4a", 0, 0, 0], ["Cu", "4c", 0, 0.5333, 0.25], ["Te", "4c", 0, 0.9306, 0.25], ["Te", "8f", 0, 0.3625, 0.5613]], "relaxed_in": "r²SCAN+rVV10", "starting_structure": "a calculated one from the Open Quantum Materials Database"}, "values": {"conductivity_W_per_m_K": null}, "ground_state": {"method": "r²SCAN+rVV10", "program": "dft", "energy_above_hull_meV_per_atom": 0, "magnetic_order": "none"}, "notes_on_the_results": {"notes": ["The conductivity isn't settled, since in displacements as large as thermal motion's at 600 K the cubic forces are 31.1% of the harmonic ones, and we trust force constants of the lattice at rest only up to 30%. Its phonons' widths are on average 7.0% of their frequencies. The fitted force constants give no imaginary phonon.", "The solution itself came to 0.85 W/(m K), as a mean over directions. That and the figures below may be far off, and count as no values. In our tests, crystals that were too anharmonic mostly came out at 0.4 to 0.9 times their measured conductivities, but CuI at 4 times. The force constants were fitted to the forces in 118 randomly displaced supercells, with Born charges found by perturbation theory with r²SCAN.", "By direction, the solution came to 1.25 W/(m K) along a, 0.57 along b and 0.73 along c.", "The heat capacity is 1.33 MJ/(m³ K). In displacements as large as classical thermal motion's, the cubic forces are 31% of the harmonic ones. The strongest bonds set that figure, which says little of a loosely held atom. Over all the modes, most of which carry little heat, the phonons' widths are on average 7.0% of their frequencies, and would be 3.6% without four-phonon scattering. Four-phonon collisions make 21% of the scattering of those that carry the heat.", "Half of the heat is carried by phonons below 36 cm⁻¹, and nine tenths below 101, in a spectrum that reaches 199. Half is carried by free paths of over 8.3 nm, in modes that hold 1.7% of the heat capacity. Half is carried by phonons that are faster than 1.8 km/s, and half by those that live longer than 5.2 ps. These medians follow whichever modes still carry the heat, so more scattering can raise them. Those figures are of the mean over directions. In the worst one, half of the heat is carried by modes that hold 0.18% of the heat capacity, and the carriers' velocities have a median component that way of 1.6 km/s, and their lifetimes a median of 10 ps. In the best, those are 1.2%, 1.4 km/s and 4.6 ps.", "By frequency, in steps of 20 cm⁻¹ from zero, the shares of the heat are 23, 34, 16, 7, 8, 5 and 1%, with 5% above 140. By branch, counted from the lowest at each wavevector, the first 6 carry 19, 23, 21, 4, 3 and 2%, and the other 30 together 29%.", "These are the 8 modes with the largest shares of the heat on this mesh of 750 wavevectors, each with its number of equivalent wavevectors, its frequency, speed and lifetime, and their joint share: branch 3 at q = (0, 1/5, 0), ×2, 14 cm⁻¹, 3.1 km/s, 54 ps, 3.5%; branch 3 at q = (1/15, 0, 0), ×2, 19 cm⁻¹, 3.7 km/s, 27 ps, 3.0%; branch 2 at q = (1/15, 1/5, 0), ×4, 12 cm⁻¹, 1.8 km/s, 58 ps, 2.5%; branch 3 at q = (1/15, 1/5, 0), ×4, 26 cm⁻¹, 3.7 km/s, 9.3 ps, 1.7%; branch 3 at q = (1/15, 1/5, 1/5), ×8, 30 cm⁻¹, 3.1 km/s, 6.3 ps, 1.6%; branch 3 at q = (1/15, 0, 1/5), ×4, 27 cm⁻¹, 3.2 km/s, 10.0 ps, 1.5%; branch 2 at q = (1/15, 2/5, 0), ×4, 19 cm⁻¹, 2.0 km/s, 28 ps, 1.3%; branch 1 at q = (0, 1/5, 1/5), ×4, 12 cm⁻¹, 1.9 km/s, 22 ps, 1.2%. The modes nearest Γ also stand for the longer waves that the mesh misses, so their shares, and those of the lowest frequencies, depend on the mesh. The four-phonon rates are sampled at random, so the lifetime and share of a mode that is scattered mostly that way can be far off.", "It would be 25% higher without four-phonon scattering, the same with one isotope of each element, and 1% lower by relaxation times, which treat every collision as resisting the flow. Tunnelling between modes gives 22% of it, or 0.19 W/(m K), which is left out of the shares of the heat above. Our own correction for the longest sound waves, which phono3py's mesh samples poorly, gives 7% of the conductivity. In grains of 100 nm, whose walls scatter every phonon, it is 0.75 W/(m K), or 88% as much. That includes 0.19 W/(m K) of tunnelling, which was calculated again with the walls' scattering added to the modes' widths. Of the heat in those grains, tunnelling aside, half is carried below 40 cm⁻¹ and nine tenths below 103, and the lowest three branches carry 56%. With tunnelling, the conductivity within such a grain is 1.10 W/(m K) along a, 0.46 along b and 0.68 along c. Tunnelling isn't calculated again for the mean values without four-phonon scattering and with one isotope of each element, but is held at 0.19 W/(m K).", "By the fitted force constants, the lowest optical mode at Γ is 37 cm⁻¹, with 51% of its kinetic energy on Te (36% on Te2 and 15% on Te1), 27% on Ba and 20% on Y; and the lowest mode of the waves that double the cell, at the zone-boundary point q = (1, 0, 0) ≡ (0, 1, 0), is 14 cm⁻¹, moving the atoms mostly along c, with 52% of its kinetic energy on Te (34% on Te2 and 18% on Te1), 25% on Ba and 19% on Y. Under 40 cm⁻¹ the fit can be off by tens of cm⁻¹, and can hide a weak instability. A mode can be low because its atoms are heavy, so these shares needn't show which atom is held most loosely.", "At 600 K its phonons are strongly damped. Heat then also shifts their frequencies, which is left out, and can change the value by a third or more.", "A separate calculation of its harmonic spectrum, by frozen waves, found no imaginary mode at its own wavevectors.", "The remaining notes are on the crystal's structure and ground state.", "The crystal's relaxation began in space group Pnma with 24 atoms in the primitive cell, and ended within 0.03 Å of the higher symmetry of space group Cmcm."]}, "run_times": {"this_property": ["Drawing of randomly displaced supercells: 1 s on 4 vCPUs (AMD EPYC).", "r²SCAN+rVV10 single point, 122 runs: from 10 s (36 atoms, 8 k-points) to 2.1 min (60 atoms, 6 k-points) on 16 vCPUs, summing to 61 min.", "r²SCAN DFPT permittivity and Born charges with their ground state (12 atoms, 80 k-points, 605-point k-mesh for the density and further k-points of its own for the field's response): 2.9 min on 16 vCPUs (Intel Xeon).", "phono3py and FourPhonon, phonon Boltzmann transport with three-phonon scattering and randomly sampled four-phonon processes, after a fit of force constants to given forces (12 atoms, 750 three-phonon q-points): 2.6 min on 16 vCPUs (AMD EPYC).", "Together these used 18 vCPU-hours."]}}